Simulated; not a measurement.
{"formula": "CrSi4P4", "space_group": "P1", "property": "Bader charges", "method": {"name": "r²SCAN, with Bader's analysis of the density", "program": "our DFT code", "known_error": "In our tests on over 100 crystals, our DFT code's and VASP's mean charges of an element differed by 0.01 e in the median, and by about 0.3 e at most, in perchlorates, where our DFT code's match a calculation with all the electrons."}, "notes": ["Sites are numbered by element in the order of the structure's list, and are given only where an element's atoms differ by 0.05 e or more.", "A Bader charge is not an oxidation state: in a salt it's usually smaller, and in an alloy it also counts how the atoms share the space.", "Our own script averages the atoms' charges, and gives any maximum of the density on a bond between two like atoms of a non-metal or metalloid to those atoms.", "Electrons between the atoms, as in an electride, count as an atom's unless the density has a maximum there.", "The remaining notes are on the crystal's structure and ground state.", "r²SCAN puts the magnetic metals Cr, Fe and Co too low in energy beside many of their compounds, so one that has been made can seem unstable, most of all where that element is among its competing phases.", "r²SCAN can give a metal moments that are too large, or that the real one lacks, and can choose the wrong order."], "structure": {"cell": {"a": 4.979, "b": 5.683, "c": 6.216, "alpha": 85.81, "beta": 68.34, "gamma": 70.72}, "sites": [["Cr", "1a", 0, 0, 0], ["Si", "1a", 0.2335, 0.3336, 0.4299], ["Si", "1a", 0.3561, 0.5819, 0.8767], ["Si", "1a", 0.6684, 0.7612, 0.2238], ["Si", "1a", 0.8401, 0.9582, 0.6859], ["P", "1a", 0.159, 0.0053, 0.3179], ["P", "1a", 0.3406, 0.2183, 0.7534], ["P", "1a", 0.6152, 0.4017, 0.121], ["P", "1a", 0.7629, 0.6302, 0.5607]], "relaxed_in": "r²SCAN", "starting_structure": "a calculated one from the Alexandria database"}, "values": {"mean_charges_e": {"Cr": 0.82, "Si": 1.37, "P": -1.57}, "charges_of_unlike_sites_e": {"Si1": 2.01, "Si2": 1.16, "Si3": 1.13, "Si4": 1.16, "P1": -1.55, "P2": -1.52, "P3": -1.51, "P4": -1.7}, "mean_basin_volumes_Å3": {"Cr": 11.3, "Si": 12.0, "P": 23.7}}, "ground_state": {"method": "r²SCAN", "program": "our DFT code", "energy_above_hull_meV_per_atom": 36, "magnetic_order": "ferromagnetic"}, "run_times": {"this_property": ["Our DFT code, r²SCAN single point with Bader charges (9 atoms, 640 k-points, spin-polarised): 62 s on 16 vCPUs (AMD EPYC)."]}}